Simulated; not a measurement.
{"formula": "MgCdZn2Te4", "space_group": "I-42m", "property": "electronic permittivity and Born charges", "method": {"name": "HSE06 perturbation theory, with the ions held, on the structure from r²SCAN+rVV10", "program": "dft", "known_error": "In our tests of HSE06 on 19 crystals without moments, the electronic permittivity was typically 2% from the measured one, and at worst 35% too low."}, "notes": ["Those differ slightly, which adds to the error of any difference between the runs, and can by itself fail a check.", "The indices and the reflectance, at normal incidence, hold well below the gap and above the vibrations, and the polarisability is by Clausius and Mossotti's relation. A single permittivity is a mean over directions, and the single index and the reflectance follow from the mean electronic permittivity. The principal indices are listed lowest first, and the birefringence is their spread.", "Tensors have x along a and y in the plane of a and b, and a Born tensor is that of the atom at its site's listed position, with a row for each direction of the field.", "The structure's stability wasn't tested in HSE06.", "The values leave out spin–orbit coupling.", "The remaining notes are on the crystal's structure and ground state.", "The gap in r²SCAN+rVV10 is typically 20 to 30% too narrow, by our tests.", "With spin–orbit coupling a gap in r²SCAN+rVV10 is usually too narrow, so it needn't be nearer the real one than the gap without."], "caution": "Some of these results are doubtful; see the notes after them.", "values": {"electronic_permittivity": 6.6, "refractive_index": 2.57, "principal_refractive_indices": [2.567, 2.569, 2.569], "birefringence": 0.002, "reflectance_below_the_gap": 0.193, "electronic_polarisability_Å3_per_formula_unit": 38.5, "electronic_permittivity_tensor": [[6.6, 0, 0], [0, 6.6, 0], [0, 0, 6.59]], "born_charges_e": [{"site": "Mg", "mean": 1.93, "tensor": [[1.83, 0, 0], [0, 1.83, 0], [0, 0, 2.13]]}, {"site": "Cd", "mean": 2.12, "tensor": [[1.98, 0, 0], [0, 1.98, 0], [0, 0, 2.4]]}, {"site": "Zn", "mean": 2.07, "tensor": [[2.19, -0.16, 0], [0.16, 2.19, 0], [0, 0, 1.83]]}, {"site": "Te", "mean": -2.05, "tensor": [[-2.05, 0.16, 0.01], [0.16, -2.05, 0.01], [-0.03, -0.03, -2.05]]}]}, "structure": {"cell": {"a": 6.249, "c": 12.684}, "sites": [["Mg", "2a", 0, 0, 0], ["Cd", "2b", 0, 0, 0.5], ["Zn", "4d", 0, 0.5, 0.25], ["Te", "8i", 0.2469, 0.2469, 0.134]], "relaxed_in": "r²SCAN+rVV10", "starting_structure": "a calculated one from the Alexandria database"}, "ground_state": {"method": "r²SCAN+rVV10", "program": "dft", "energy_above_hull_meV_per_atom": 17, "magnetic_order": "none"}, "notes_on_the_results": {"notes": ["The field's k-mesh was a little too coarse. So HSE06's response is corrected by two thirds of the change that r²SCAN shows from that mesh to a converged one, since HSE06's electronic permittivity changed by about that share in our tests. Uncorrected, the mean electronic permittivity is 6.50."]}, "run_times": {"this_property": ["HSE06 single point (8 atoms, 16 k-points): 11 s on 16 vCPUs (AMD EPYC).", "HSE06 DFPT permittivity and Born charges with their ground state (8 atoms, 16 k-points): 6.0 min on 16 vCPUs (Intel Xeon).", "HSE06 DFPT permittivity and Born charges with their ground state (8 atoms, 75 k-points): 13 min on 32 vCPUs (AMD EPYC).", "r²SCAN DFPT permittivity and Born charges with their ground state (8 atoms, 16 k-points): 75 s on 4 vCPUs (AMD EPYC).", "r²SCAN DFPT permittivity and Born charges with their ground state (8 atoms, 75 k-points): 83 s on 16 vCPUs (AMD EPYC).", "r²SCAN DFPT permittivity and Born charges with their ground state (8 atoms, 75 k-points, 6×6×6 k-mesh for the density and further k-points of its own for the field's response): 36 s on 16 vCPUs (AMD EPYC).", "Together these used 9.3 vCPU-hours."]}}